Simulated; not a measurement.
{"formula": "C14H8AgN3O3", "space_group": "P-1", "property": "spin–orbit splittings at the band edges", "method": {"name": "r²SCAN with spin–orbit coupling", "program": "dft", "known_error": "In our tests on 11 semiconductors with no atom heavier than tellurium, r²SCAN's split-off energies were typically 5% under the measured ones (in Carrier and Wei, arXiv:cond-mat/0403409), while its gaps are usually too narrow, and its spin splittings have had only one test against measurement (Sakano et al., arXiv:1205.3005)."}, "notes": ["The bands, and so the gap, were made self-consistent with spin–orbit coupling, with no atom moved.", "The crystal has an inversion, which with time reversal keeps every level twofold, so no band's spins are split.", "Coordinates of k are in the reciprocal axes of the conventional cell.", "The remaining notes are on the crystal's structure and ground state.", "r²SCAN+rVV10 puts Cu's and Ag's filled d levels too high, so such a compound's gap is typically 0.6 to 1.1 eV too narrow, and can close."], "caution": "The crystal's structure or ground state is in some doubt; see the notes after the results.", "structure": {"cell": {"a": 6.969, "b": 10.105, "c": 10.403, "alpha": 112.79, "beta": 95.1, "gamma": 106.18}, "sites": [["Ag", "2i", 0.1651, 0.0672, 0.1761], ["C", "2i", 0.0388, 0.6966, 0.3656], ["C", "2i", 0.0597, 0.7529, 0.6134], ["C", "2i", 0.0951, 0.223, 0.6239], ["C", "2i", 0.1145, 0.682, 0.4855], ["C", "2i", 0.1502, 0.1605, 0.4936], ["C", "2i", 0.2979, 0.0882, 0.4852], ["C", "2i", 0.3783, 0.5783, 0.9058], ["C", "2i", 0.3694, 0.6504, 0.0476], ["C", "2i", 0.4202, 0.1158, 0.9483], ["C", "2i", 0.4293, 0.0323, 0.4955], ["C", "2i", 0.4703, 0.8066, 0.1216], ["C", "2i", 0.487, 0.6643, 0.8415], ["C", "2i", 0.4945, 0.5948, 0.6957], ["C", "2i", 0.4974, 0.5328, 0.5695], ["O", "2i", 0.054, 0.2743, 0.924], ["O", "2i", 0.0845, 0.8512, 0.9591], ["O", "2i", 0.0829, 0.3921, 0.1534], ["N", "2i", 0.0197, 0.2747, 0.0393], ["N", "2i", 0.0688, 0.1684, 0.3748], ["N", "2i", 0.4112, 0.1833, 0.085], ["H", "2i", 0.1158, 0.7454, 0.7101], ["H", "2i", 0.0801, 0.6445, 0.2648], ["H", "2i", 0.157, 0.2075, 0.7141], ["H", "2i", 0.2164, 0.6177, 0.4813], ["H", "2i", 0.3017, 0.457, 0.8455], ["H", "2i", 0.2831, 0.5832, 0.0967], ["H", "2i", 0.337, -0.0059, 0.8938], ["H", "2i", 0.4654, 0.8689, 0.2317]], "relaxed_in": "r²SCAN+rVV10", "starting_structure": "a measured one from the Crystallography Open Database"}, "values": {"r²SCAN_gap_without_the_coupling_eV": 1.75, "r²SCAN_gap_with_the_coupling_eV": 1.74, "valence_top_at": "near k = (0.17, 0.33, −0.33)", "conduction_bottom_at": "near k = (0, 0.5, −0.17)", "valence_spin_splitting_meV": 0, "valence_spin_splitting_coefficient_α_eV_Å": 0, "conduction_spin_splitting_meV": 0, "conduction_spin_splitting_coefficient_α_eV_Å": 0}, "ground_state": {"method": "r²SCAN+rVV10", "program": "dft", "energy_above_hull_meV_per_atom": 514, "magnetic_order": "none"}, "notes_on_the_results": {"notes": ["Without the coupling, neither edge is a threefold level that lies clear of the other bands, so no split-off energy is given.", "The remaining notes are on the crystal's structure and ground state.", "The crystal's relaxation moved far from the starting structure.", "Its volume ends 7% smaller than in the measured structure from which it began. The calculation leaves out thermal and zero-point expansion."]}, "run_times": {"this_property": ["r²SCAN single point, 2 runs (58 atoms): 13 s (24 k-points) and 31 s (80 k-points) on 16 vCPUs (AMD EPYC).", "r²SCAN single point with band energies, 3 runs (58 atoms, 24 k-points): from 15 s (bands at 15 k-points) to 31 s (bands at 77 k-points) on 16 vCPUs (AMD EPYC), summing to 68 s.", "r²SCAN+SOC single point with band energies (58 atoms, 24 k-points, with a search for the band edges over many further k-points): 50 s on 16 vCPUs (AMD EPYC).", "Together these used 43 vCPU-minutes."]}}